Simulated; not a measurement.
{"formula": "Ca2Pt4InSi3", "space_group": "P-4m2", "property": "plasma frequency and Fermi velocity", "method": {"name": "r²SCAN", "program": "The DFT code and BoltzTraP2 26.3.1", "known_error": "In our tests on 28 metals, its plasma frequencies missed the measured ones by 13% in the median and were mostly too high, most of all in the magnets Fe and FeSn, at 1.7 and 2.6 times the measured."}, "notes": ["BoltzTraP2 interpolated the bands from 720 irreducible k-points. The sums over the Fermi surface are at 300 K, without spin–orbit coupling. The plasma frequency is Drude's, unscreened. All electrons are taken to have one mean free path λ, which isn't calculated. Correlations that make electrons heavier are left out."], "values": {"plasma_frequency_eV": 4.52, "rms_fermi_velocity_1e5_m_per_s": 5.73, "resistivity_times_mean_free_path_1e-16_ohm_m2": 14.2, "lowest_plasma_frequency_eV": 2.53, "highest_plasma_frequency_eV": 5.24, "resistivity_times_mean_free_path_along_best_axis_1e-16_ohm_m2": 10.5, "resistivity_times_mean_free_path_along_worst_axis_1e-16_ohm_m2": 48.1}, "structure": {"cell": {"a": 4.224, "c": 10.35}, "sites": [["Ca", "2g", 0, 0.5, 0.2439], ["Pt", "1a", 0, 0, 0], ["Pt", "1b", 0.5, 0.5, 0], ["Pt", "2g", 0, 0.5, 0.6517], ["In", "1c", 0.5, 0.5, 0.5], ["Si", "1d", 0, 0, 0.5], ["Si", "2g", 0, 0.5, 0.8774]], "relaxed_in": "r²SCAN", "starting_structure": "a calculated one from the Alexandria database"}, "ground_state": {"method": "r²SCAN", "program": "dft", "energy_above_hull_meV_per_atom": 52, "magnetic_order": "none"}, "notes_on_the_results": {"notes": ["The plasma frequency is 5.24 eV in the ab plane and 2.53 along c, with a root mean square of 4.52. On their own k-mesh, these sums have 0.44 states per eV and atom at the Fermi level.", "The resistivity times λ is 10.5 × 10⁻¹⁶ Ω m² in the ab plane and 48.1 along c, with a harmonic mean of 14.2."]}, "run_times": {"this_property": ["r²SCAN single point with band energies (10 atoms, 256 k-points, bands at 50 k-points): 13 s on 4 vCPUs (AMD EPYC).", "r²SCAN single point with band energies, 6 runs (10 atoms, 256 k-points): from 15 s (bands at 126 k-points) to 27 s (bands at 320 k-points) on 16 vCPUs (AMD EPYC), summing to 2.1 min.", "BoltzTraP2, band interpolation and Boltzmann transport, 4 runs (10 atoms): from 4 s (7 bands, 50 irreducible k-points) to 7 s (8 bands, 720 irreducible k-points) on 4 vCPUs (Intel Xeon), summing to 21 s.", "Together these used 36 vCPU-minutes."]}}